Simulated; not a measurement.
{"formula": "Tl4Si5O12", "space_group": "C2/c", "property": "Bader charges", "method": {"name": "r²SCAN, with Bader's analysis of the density", "program": "our DFT code", "known_error": "In our tests on over 100 crystals, our DFT code's and VASP's mean charges of an element differed by 0.01 e in the median, and by about 0.3 e at most, in perchlorates, where our DFT code's match a calculation with all the electrons."}, "notes": ["Sites are numbered by element in the order of the structure's list, and are given only where an element's atoms differ by 0.05 e or more.", "A Bader charge is not an oxidation state: in a salt it's usually smaller, and in an alloy it also counts how the atoms share the space.", "Our own script averages the atoms' charges, and gives any maximum of the density on a bond between two like atoms of a non-metal or metalloid to those atoms.", "The values leave out spin–orbit coupling.", "The remaining notes are on the crystal's structure and ground state.", "The gap in r²SCAN is typically 20 to 30% too narrow, by our tests.", "With spin–orbit coupling a gap in r²SCAN is usually too narrow, so it needn't be nearer the real one than the gap without."], "caution": "The crystal's structure or ground state is in some doubt; see the notes after the results.", "values": {"mean_charges_e": {"Tl": 0.76, "Si": 3.34, "O": -1.65}, "charges_of_unlike_sites_e": {"O1": -1.7, "O2": -1.54, "O3": -1.7, "O4": -1.7, "O5": -1.54, "O6": -1.7}, "mean_basin_volumes_Å3": {"Tl": 32.5, "Si": 2.8, "O": 17.5}}, "structure": {"cell": {"a": 9.233, "b": 11.665, "c": 13.212, "beta": 94.71}, "sites": [["Tl", "8f", 0.1018, 0.0297, 0.3771], ["Tl", "8f", 0.1683, 0.202, 0.6307], ["Si", "4e", 0, 0.4899, 0.25], ["Si", "8f", 0.0574, 0.3048, 0.0814], ["Si", "8f", 0.2261, 0.3926, 0.8974], ["O", "8f", 0.0512, 0.4127, 0.1588], ["O", "8f", 0.0936, 0.238, 0.4377], ["O", "8f", 0.1061, 0.3557, 0.9748], ["O", "8f", 0.1352, 0.4304, 0.7911], ["O", "8f", 0.1652, 0.0093, 0.0592], ["O", "8f", 0.1865, 0.2226, 0.1327]], "relaxed_in": "r²SCAN", "starting_structure": "a measured one from the Crystallography Open Database"}, "ground_state": {"method": "r²SCAN", "program": "our DFT code", "energy_above_hull_meV_per_atom": 0, "magnetic_order": "none"}, "notes_on_the_results": {"notes": ["The remaining notes are on the crystal's structure and ground state.", "The ground state's band edges weren't searched for again with spin–orbit coupling, so its gap with that may be too wide."]}, "run_times": {"this_property": ["Our DFT code, r²SCAN single point with Bader charges (42 atoms, 75 k-points): 39 s on 16 vCPUs (AMD EPYC)."]}}